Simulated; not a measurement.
{"formula": "CaPt4Au", "space_group": "F-43m", "property": "plasma frequency and Fermi velocity", "method": {"name": "r²SCAN", "program": "The DFT code and BoltzTraP2 26.3.1", "known_error": "In our tests on 28 metals, its plasma frequencies missed the measured ones by 13% in the median and were mostly too high, most of all in the magnets Fe and FeSn, at 1.7 and 2.6 times the measured."}, "notes": ["BoltzTraP2 interpolated the bands from 165 irreducible k-points. The sums over the Fermi surface are at 300 K, without spin–orbit coupling. The plasma frequency is Drude's, unscreened. All electrons are taken to have one mean free path λ, which isn't calculated. Correlations that make electrons heavier are left out."], "caution": "The crystal's structure or ground state is in some doubt; see the notes after the results.", "structure": {"cell": {"a": 7.528}, "sites": [["Ca", "4a", 0, 0, 0], ["Pt", "16e", 0.6247, 0.6247, 0.6247], ["Au", "4c", 0.25, 0.25, 0.25]], "relaxed_in": "r²SCAN", "starting_structure": "a calculated one from the Alexandria database"}, "values": {"plasma_frequency_eV": 4.63, "rms_fermi_velocity_1e5_m_per_s": 3.78, "resistivity_times_mean_free_path_1e-16_ohm_m2": 10.7}, "ground_state": {"method": "r²SCAN", "program": "dft", "energy_above_hull_meV_per_atom": 41, "magnetic_order": "none"}, "notes_on_the_results": {"notes": ["On their own k-mesh, these sums have 1.02 states per eV and atom at the Fermi level.", "The remaining notes are on the crystal's structure and ground state.", "Spin–orbit coupling takes the ground state's density of states at the Fermi level from 0.94 to 0.74 per eV per atom. So large a change may come from a sharp peak, and is then unreliable."]}, "run_times": {"this_property": ["r²SCAN single point with band energies, 5 runs (6 atoms, 432 k-points): from 11 s (bands at 35 k-points) to 66 s (bands at 320 k-points) on 4 vCPUs (AMD EPYC), summing to 2.5 min.", "BoltzTraP2, band interpolation and Boltzmann transport, 3 runs (6 atoms, 5 bands): from 5 s (35 irreducible k-points) to 11 s (165 irreducible k-points) on 4 vCPUs (AMD EPYC), summing to 24 s.", "Together these used 11 vCPU-minutes."]}}